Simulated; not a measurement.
{"formula": "CsOH", "space_group": "Cmcm", "property": "relaxed structure and ground state", "method": {"name": "RPBE", "program": "dft", "in_general": "The crystal is relaxed with density functional theory in a plane-wave PAW code, using RPBE, a GGA functional, with spin. DFT starts from a learned potential's guess (PET-MAD or PET-OMat) where that lies near the starting structure, and from the starting structure too where the guess goes far. A few collinear magnetic orders are tried wherever a moment survives, and the relaxation keeps the starting symmetry unless such an order lowers it. All this is at 0 K, for perfectly ordered crystals, without zero-point energy, spin–orbit coupling, a Hubbard U or long-range dispersion forces.", "caveats": ["At room temperature it is in Cmcm, with each H in one of two places at random. This is an ordered model of it."]}, "values": {"volume_Å3_per_atom": 27.92, "density_g_per_cm3": 2.97, "formation_energy_eV_per_atom": -1.184, "band_gap_eV": 2.45, "least_direct_gap_eV": 2.47, "magnetic_order": "none"}, "structure": {"cell": {"a": 4.643, "b": 15.462, "c": 4.667}, "sites": [["Cs", "4c", 0, 0.1602, 0.25], ["O", "4c", 0, 0.3512, 0.25], ["H", "4c", 0, 0.4141, 0.25]], "relaxed_in": "RPBE", "starting_structure": "a calculated one from the Materials Project", "before_relaxation": {"space_group": "Cmc2_1", "cell": {"a": 4.322, "b": 11.383, "c": 4.504}, "sites": [["Cs", "4a", 0, 0.1384, 0], ["O", "4a", 0, 0.4083, 0.0287], ["H", "4a", 0, 0.467, 0.8709]]}}, "notes_on_the_results": {"notes": ["Relaxed CsOH: space group Cmcm, 6 atoms in the primitive cell, 27.92 Å³ per atom, 2.97 g/cm³", "The crystal began in space group Cmc2_1 with 6 atoms in the primitive cell, and ended within 0.03 Å of this higher symmetry.", "Neighbours: Cs has 5 O (1 at 2.95 and 4 at 3.30 Å) [CsO₅ square pyramid]. O has 1 H at 0.97 Å and 5 Cs (1 at 2.95 and 4 at 3.30 Å). H has 1 O at 0.97 Å.", "The strongest bonds, judged by their lengths, form layers, and the shortest contact between those is H–H at 3.54 Å.", "DFT ends in this structure from a learned potential's guess, which lay near the starting structure.", "Formation energy: −1.184 eV per atom, from bcc Cs (space group Im-3m), O₂ molecules and H₂ molecules.", "Magnetism: no moments survive from a start with parallel spins.", "Band gap (RPBE): 2.45 eV, indirect, from the zone-boundary point k = (0.5, 0.5, 0.5) to Γ. The least direct gap is 2.47 eV, at Γ. Here k is in the reciprocal axes of the conventional cell."]}, "run_times": {"this_calculation": ["RPBE single point (6 atoms, 96 k-points, spin-polarised): 7 s on 4 vCPUs (Intel Xeon).", "RPBE relaxation, 3 runs (6 atoms): from 9 s (75 k-points, 4 steps) to 19 s (96 k-points, 14 steps) on 4 vCPUs (Intel Xeon), summing to 40 s.", "RPBE single point with band energies, 4 runs (6 atoms, 75 k-points): from 5 s (bands at 10 k-points) to 12 s (bands at 84 k-points) on 4 vCPUs (Intel Xeon), summing to 29 s.", "Together these used 5.1 vCPU-minutes."]}}